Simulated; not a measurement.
{"material": "β-Al₁.₂₅Ga₀.₇₅O₃/β-AlGaO₃ on β-Al₁.₂₅Ga₀.₇₅O₃(−201)", "family": "junctions of β-Ga₂O₃'s alloys", "design": {"substrate": "beta-Al1.25Ga0.75O3", "face": "-201", "first": "beta-Al1.25Ga0.75O3", "second": "beta-AlGaO3"}, "junction": "β-Al₁.₂₅Ga₀.₇₅O₃/β-AlGaO₃ on β-Al₁.₂₅Ga₀.₇₅O₃(−201)", "structure": "β-gallia", "substrate": "β-Al₁.₂₅Ga₀.₇₅O₃", "face": "(−201)", "method": {"program": "dft", "version": "0.2.0 for most permittivities and relaxations of superlattices", "settings": "PAW at 520 eV. Each layer is relaxed in r²SCAN as a strained bulk crystal. Its band edges are those of a dielectric-dependent hybrid, which is PBE0 with its share of exact exchange set once to the inverse of the layer's electronic permittivity in r²SCAN. r²SCAN adds the shifts from a finer k-mesh and from spin–orbit coupling. The potentials at the atoms of an r²SCAN superlattice line up the two layers, whose middles are held while the interfaces relax, and the barriers are the mean of its two interfaces'."}, "check_against_measurements": {"summary": "The barrier for electrons was compared with 10 measured junctions of β-(Al,Ga)₂O₃ on β-Ga₂O₃ (Bhuiyan et al., 2020, 2021 and 2023; Wakabayashi et al., 2018), each a valence offset from photoemission plus measured gaps, with up to 52% Al, which was rounded to eighths. Its mean error was 0.07 eV in a value and 0.12 eV in a change between two junctions, but nine of the ten come from one laboratory and are uncertain by 0.15 to 0.2 eV, and four are on (100), which isn't offered here since its calculated value depends by up to 0.2 eV on where the alloy's cell is cut. The barrier for holes, on which the type of alignment rests, failed its check, and the face's effect, alloys with In or more Al, other substrates and the gaps are unchecked.", "properties": {"barrier for electrons": {"bar": "met", "least_change_taken_as_resolved": "0.2 eV"}}, "failed": {"barrier for holes": "an error in a change of 0.133 eV, against a bar of 0.06 and 0.125 for predicting no change"}}, "warnings": "An alloy is one small ordered cell, the interfaces are undoped, and the atoms don't vibrate. Whether a layer could be grown, or would relax its strain, separate or take another structure, is untested.", "definitions": "The barrier for electrons is the second layer's conduction edge less the first's, and that for holes is the first's valence edge less the second's. Of the four methods, the last is the result, and the only one that the check against measurements speaks of. The substrate only sets the lattice in the plane. Strain is positive under tension, against a lattice that in an alloy is interpolated linearly between calculated ones.", "barriers_from_the_first_layer_into_the_second_eV": {"r²SCAN": {"electrons": -0.202, "holes": -0.013}, "HSE06": {"electrons": -0.185, "holes": -0.026}, "dielectric-dependent hybrid": {"electrons": -0.219, "holes": -0.099}, "that hybrid with spin–orbit coupling": {"electrons": -0.219, "holes": -0.099}}, "calculated_alignment": "between straddling and staggered, as one barrier is under 0.1 eV", "layers": [{"material": "β-Al₁.₂₅Ga₀.₇₅O₃", "is_an_ordered_model_of_an_alloy": true, "strains_along_the_cell_vectors_in_the_plane_percent": [0.0, 0.0], "principal_strains_in_the_plane_percent": [0.0, 0.0], "strain_along_the_growth_percent": -0.06, "mean_bonds_A": {"Al–O": 1.931, "Al–O in tetrahedra": 1.783, "Ga–O in tetrahedra": 1.837}, "electronic_permittivity_r2scan": 3.25, "share_of_exact_exchange": 0.308, "orbitals_of_the_edges_r2scan": {"valence": {"O 2p": 0.98, "Al 3p": 0.006, "Ga 4p": 0.006}, "conduction": {"O 2s": 0.308, "O 2p": 0.065, "Al 3s": 0.234, "Al 3p": 0.005, "Ga 4s": 0.379, "Ga 4p": 0.009}}, "gap_eV": {"r²SCAN": 4.205, "HSE06": 5.343, "dielectric-dependent hybrid": 6.704, "that hybrid with spin–orbit coupling": 6.704}, "structure_before_relaxing_A": {"symbols": ["O", "O", "O", "O", "O", "O", "O", "O", "O", "O", "O", "O", "Al", "Al", "Al", "Al", "Al", "Ga", "Ga", "Ga"], "cell": [[14.392992, 0.0, 0.0], [0.0, 2.958, 0.0], [3.356877, 0.0, 4.594288]], "positions": [[3.21843, 0.0, 0.99696], [10.414926, 1.479, 0.99696], [12.756661, 0.0, 1.010743], [5.560165, 1.479, 1.010743], [8.028497, 0.0, 1.217486], [15.224993, 1.479, 1.217486], [9.721372, 0.0, 3.376801], [2.524876, 1.479, 3.376801], [4.993208, 0.0, 3.583544], [12.189704, 1.479, 3.583544], [14.531439, 0.0, 3.597327], [7.334943, 1.479, 3.597327], [4.913759, 0.0, 0.027566], [12.110255, 1.479, 0.027566], [12.83611, 0.0, 4.566722], [5.639614, 1.479, 4.566722], [14.390021, 0.0, 1.768801], [7.193524, 1.479, 1.768801], [3.359848, 0.0, 2.825487], [10.556345, 1.479, 2.825487]]}, "structure_after_relaxing_A": {"symbols": ["O", "O", "O", "O", "O", "O", "O", "O", "O", "O", "O", "O", "Al", "Al", "Al", "Al", "Al", "Ga", "Ga", "Ga"], "cell": [[14.392992, 0.0, 0.0], [0.0, 2.958, 0.0], [3.371488, 0.0, 4.591321]], "positions": [[3.213104, 0.0, 0.978586], [10.453659, 1.479, 0.957047], [12.804857, 0.0, 0.971766], [5.528813, 1.479, 0.986567], [8.090996, 0.0, 1.1694], [15.208325, 1.479, 1.220449], [9.678705, -0.0, 3.413154], [2.48955, 1.479, 3.399116], [5.014327, -0.0, 3.645226], [12.228328, 1.479, 3.604377], [14.536951, 0.0, 3.568071], [7.32262, 1.479, 3.627262], [4.88252, 0.0, 0.008225], [12.11879, 1.479, 0.01026], [12.887188, 0.0, 4.5588], [5.641974, 1.479, 4.615317], [14.390964, 0.0, 1.763645], [7.18686, 1.479, 1.763884], [3.386939, 0.0, 2.830987], [10.579333, 1.479, 2.821074]]}}, {"material": "β-AlGaO₃", "is_an_ordered_model_of_an_alloy": true, "strains_along_the_cell_vectors_in_the_plane_percent": [-0.48, -0.54], "principal_strains_in_the_plane_percent": [-0.54, -0.48], "strain_along_the_growth_percent": 0.2, "mean_bonds_A": {"Al–O": 1.927, "Ga–O in tetrahedra": 1.84}, "electronic_permittivity_r2scan": 3.34, "share_of_exact_exchange": 0.299, "orbitals_of_the_edges_r2scan": {"valence": {"O 2p": 0.982, "Ga 4p": 0.007}, "conduction": {"O 2s": 0.31, "O 2p": 0.059, "Al 3s": 0.195, "Ga 4s": 0.426, "Ga 4p": 0.009}}, "gap_eV": {"r²SCAN": 3.99, "HSE06": 5.133, "dielectric-dependent hybrid": 6.386, "that hybrid with spin–orbit coupling": 6.386}, "structure_before_relaxing_A": {"symbols": ["O", "O", "O", "O", "O", "O", "O", "O", "O", "O", "O", "O", "Al", "Al", "Al", "Al", "Ga", "Ga", "Ga", "Ga"], "cell": [[14.392992, 0.0, 0.0], [0.0, 2.958, 0.0], [3.381293, 0.0, 4.62782]], "positions": [[3.223728, 0.0, 1.004237], [10.420224, 1.479, 1.004237], [12.762033, 0.0, 1.01812], [5.565537, 1.479, 1.01812], [8.034967, 0.0, 1.226372], [15.231463, 1.479, 1.226372], [9.739318, 0.0, 3.401447], [2.542822, 1.479, 3.401447], [5.012252, 0.0, 3.609699], [12.208748, 1.479, 3.609699], [14.550557, 0.0, 3.623583], [7.354061, 1.479, 3.623583], [4.913905, 0.0, 0.027767], [12.110401, 1.479, 0.027767], [12.86038, 0.0, 4.600053], [5.663884, 1.479, 4.600053], [14.399421, 0.0, 1.781711], [7.202925, 1.479, 1.781711], [3.374864, 0.0, 2.846109], [10.571361, 1.479, 2.846109]]}, "structure_after_relaxing_A": {"symbols": ["O", "O", "O", "O", "O", "O", "O", "O", "O", "O", "O", "O", "Al", "Al", "Al", "Al", "Ga", "Ga", "Ga", "Ga"], "cell": [[14.392992, 0.0, 0.0], [0.0, 2.958, 0.0], [3.376209, 0.0, 4.622818]], "positions": [[3.231701, 0.0, 0.975181], [10.428197, 1.479, 0.975181], [12.735576, 0.0, 0.982936], [5.539079, 1.479, 0.982936], [8.079928, 0.0, 1.187276], [15.276424, 1.479, 1.187276], [9.689273, 0.0, 3.435542], [2.492777, 1.479, 3.435542], [5.033626, 0.0, 3.639882], [12.230122, 1.479, 3.639882], [14.5375, 0.0, 3.647637], [7.341004, 1.479, 3.647637], [4.898303, 0.0, 0.008517], [12.0948, 1.479, 0.008517], [12.870898, 0.0, 4.614302], [5.674402, 1.479, 4.614302], [14.379185, 0.0, 1.785517], [7.182689, 1.479, 1.785517], [3.390016, 0.0, 2.837302], [10.586512, 1.479, 2.837302]]}}], "superlattice": {"thicknesses_A": {"β-Al₁.₂₅Ga₀.₇₅O₃": 13.8, "β-AlGaO₃": 13.9}, "atoms_held": [1, 4, 7, 10, 13, 16, 19, 22, 25, 28, 31, 34, 37, 40, 43, 46, 49, 52, 55, 58, 61, 64, 67, 70, 73, 76, 79, 82, 85, 88, 91, 94, 97, 100, 103, 106, 109, 112, 115, 118], "structure_before_relaxing_A": {"symbols": ["O", "O", "O", "O", "O", "O", "O", "O", "O", "O", "O", "O", "O", "O", "O", "O", "O", "O", "O", "O", "O", "O", "O", "O", "O", "O", "O", "O", "O", "O", "O", "O", "O", "O", "O", "O", "Al", "Al", "Al", "Al", "Al", "Al", "Al", "Al", "Al", "Al", "Al", "Al", "Al", "Al", "Al", "Ga", "Ga", "Ga", "Ga", "Ga", "Ga", "Ga", "Ga", "Ga", "O", "O", "O", "O", "O", "O", "O", "O", "O", "O", "O", "O", "O", "O", "O", "O", "O", "O", "O", "O", "O", "O", "O", "O", "O", "O", "O", "O", "O", "O", "O", "O", "O", "O", "O", "O", "Al", "Al", "Al", "Al", "Al", "Al", "Al", "Al", "Al", "Al", "Al", "Al", "Ga", "Ga", "Ga", "Ga", "Ga", "Ga", "Ga", "Ga", "Ga", "Ga", "Ga", "Ga"], "cell": [[14.392992, 0.0, 0.0], [0.0, 2.958, 0.0], [5.850099, 0.0, 27.642417]], "positions": [[3.213104, 0.0, 0.978586], [6.584592, 0.0, 5.569907], [9.95608, 0.0, 10.161228], [10.453659, 1.479, 0.957047], [13.825147, 1.479, 5.548368], [2.803643, 1.479, 10.139689], [12.804857, 0.0, 0.971766], [1.783353, 0.0, 5.563087], [5.154841, 0.0, 10.154408], [5.528813, 1.479, 0.986567], [8.900301, 1.479, 5.577888], [12.271789, 1.479, 10.169209], [8.090996, 0.0, 1.1694], [11.462484, 0.0, 5.760721], [14.833972, 0.0, 10.352042], [0.815333, 1.479, 1.220449], [4.186821, 1.479, 5.81177], [7.558309, 1.479, 10.403091], [9.678705, 0.0, 3.413154], [13.050193, 0.0, 8.004475], [16.421681, 0.0, 12.595796], [2.48955, 1.479, 3.399116], [5.861038, 1.479, 7.990437], [9.232526, 1.479, 12.581758], [5.014327, 0.0, 3.645226], [8.385815, 0.0, 8.236547], [11.757303, 0.0, 12.827868], [12.228328, 1.479, 3.604377], [15.599816, 1.479, 8.195698], [4.578312, 1.479, 12.787019], [14.536951, 0.0, 3.568071], [3.515447, 0.0, 8.159392], [6.886935, 0.0, 12.750713], [7.32262, 1.479, 3.627262], [10.694108, 1.479, 8.218583], [14.065596, 1.479, 12.809904], [4.88252, 0.0, 0.008225], [8.254008, 0.0, 4.599546], [11.625496, 0.0, 9.190867], [12.11879, 1.479, 0.01026], [1.097286, 1.479, 4.601581], [4.468774, 1.479, 9.192902], [12.887188, 0.0, 4.5588], [16.258676, 0.0, 9.150121], [5.237172, 0.0, 13.741442], [5.641974, 1.479, 4.615317], [9.013462, 1.479, 9.206638], [12.38495, 1.479, 13.797959], [14.390964, 0.0, 1.763645], [3.36946, 0.0, 6.354966], [6.740948, 0.0, 10.946287], [7.18686, 1.479, 1.763884], [10.558348, 1.479, 6.355205], [13.929836, 1.479, 10.946526], [3.386939, 0.0, 2.830987], [6.758427, 0.0, 7.422308], [10.129915, 0.0, 12.013629], [10.579333, 1.479, 2.821074], [13.950821, 1.479, 7.412395], [2.929317, 1.479, 12.003716], [13.346165, 0.0, 14.749144], [16.722374, 0.0, 19.371962], [5.705591, 0.0, 23.99478], [6.149669, 1.479, 14.749144], [9.525878, 1.479, 19.371962], [12.902087, 1.479, 23.99478], [8.457048, 0.0, 14.756899], [11.833257, 0.0, 19.379717], [15.209466, 0.0, 24.002535], [15.653543, 1.479, 14.756899], [4.63676, 1.479, 19.379717], [8.012969, 1.479, 24.002535], [3.8014, 0.0, 14.961239], [7.177609, 0.0, 19.584057], [10.553818, 0.0, 24.206875], [10.997896, 1.479, 14.961239], [14.374105, 1.479, 19.584057], [17.750314, 1.479, 24.206875], [5.410745, 0.0, 17.209505], [8.786954, 0.0, 21.832323], [12.163163, 0.0, 26.455141], [12.607241, 1.479, 17.209505], [15.98345, 1.479, 21.832323], [19.359659, 1.479, 26.455141], [15.14809, 0.0, 17.413845], [18.524299, 0.0, 22.036663], [7.507516, 0.0, 26.659481], [7.951594, 1.479, 17.413845], [11.327803, 1.479, 22.036663], [14.704012, 1.479, 26.659481], [10.258972, 0.0, 17.4216], [13.635181, 0.0, 22.044418], [17.01139, 0.0, 26.667236], [17.455468, 1.479, 17.4216], [6.438685, 1.479, 22.044418], [9.814894, 1.479, 26.667236], [15.012767, 0.0, 13.78248], [3.995984, 0.0, 18.405298], [7.372193, 0.0, 23.028116], [7.816272, 1.479, 13.78248], [11.192481, 1.479, 18.405298], [14.56869, 1.479, 23.028116], [8.59237, 0.0, 18.388265], [11.968579, 0.0, 23.011083], [15.344788, 0.0, 27.633901], [15.788866, 1.479, 18.388265], [19.165075, 1.479, 23.011083], [8.148292, 1.479, 27.633901], [10.100657, 0.0, 15.55948], [13.476866, 0.0, 20.182298], [16.853075, 0.0, 24.805116], [17.297153, 1.479, 15.55948], [6.28037, 1.479, 20.182298], [9.656579, 1.479, 24.805116], [13.50448, 0.0, 16.611265], [16.880689, 0.0, 21.234083], [5.863906, 0.0, 25.856901], [6.307984, 1.479, 16.611265], [9.684193, 1.479, 21.234083], [13.060402, 1.479, 25.856901]]}, "structure_after_relaxing_A": {"symbols": ["O", "O", "O", "O", "O", "O", "O", "O", "O", "O", "O", "O", "O", "O", "O", "O", "O", "O", "O", "O", "O", "O", "O", "O", "O", "O", "O", "O", "O", "O", "O", "O", "O", "O", "O", "O", "Al", "Al", "Al", "Al", "Al", "Al", "Al", "Al", "Al", "Al", "Al", "Al", "Al", "Al", "Al", "Ga", "Ga", "Ga", "Ga", "Ga", "Ga", "Ga", "Ga", "Ga", "O", "O", "O", "O", "O", "O", "O", "O", "O", "O", "O", "O", "O", "O", "O", "O", "O", "O", "O", "O", "O", "O", "O", "O", "O", "O", "O", "O", "O", "O", "O", "O", "O", "O", "O", "O", "Al", "Al", "Al", "Al", "Al", "Al", "Al", "Al", "Al", "Al", "Al", "Al", "Ga", "Ga", "Ga", "Ga", "Ga", "Ga", "Ga", "Ga", "Ga", "Ga", "Ga", "Ga"], "cell": [[14.392992, 0.0, 0.0], [0.0, 2.958, 0.0], [5.850099, 0.0, 27.642417]], "positions": [[3.207796, -0.0, 0.964871], [6.584592, 0.0, 5.569907], [9.955659, 0.0, 10.16765], [10.450999, 1.479, 0.974978], [13.825147, 1.479, 5.548368], [2.802635, 1.479, 10.137981], [12.816837, 0.0, 0.985768], [1.783353, 0.0, 5.563087], [5.151705, -0.0, 10.150796], [5.522137, 1.479, 0.977974], [8.900301, 1.479, 5.577888], [12.274688, 1.479, 10.16789], [8.082574, -0.0, 1.172325], [11.462484, 0.0, 5.760721], [14.834872, 0.0, 10.352627], [0.821952, 1.479, 1.215932], [4.186821, 1.479, 5.81177], [7.558231, 1.479, 10.404612], [9.676718, 0.0, 3.420199], [13.050193, 0.0, 8.004475], [16.4226, 0.0, 12.595804], [2.490969, 1.479, 3.395325], [5.861038, 1.479, 7.990437], [9.237327, 1.479, 12.600622], [5.011979, -0.0, 3.641904], [8.385815, 0.0, 8.236547], [11.782211, 0.0, 12.81108], [12.229001, 1.479, 3.608726], [15.599816, 1.479, 8.195698], [4.567758, 1.479, 12.790668], [14.540289, 0.0, 3.569234], [3.515447, 0.0, 8.159392], [6.870951, -0.0, 12.741841], [7.319791, 1.479, 3.626777], [10.694108, 1.479, 8.218583], [14.082041, 1.479, 12.812702], [4.87971, -0.0, -0.004659], [8.254008, 0.0, 4.599546], [11.626524, 0.0, 9.193056], [12.130413, 1.479, 0.03041], [1.097286, 1.479, 4.601581], [4.465817, 1.479, 9.18938], [12.888229, 0.0, 4.559818], [16.258676, 0.0, 9.150121], [5.217638, -0.0, 13.749263], [5.640097, 1.479, 4.613247], [9.013462, 1.479, 9.206638], [12.418285, 1.479, 13.78413], [14.404817, 0.0, 1.765543], [3.36946, 0.0, 6.354966], [6.736136, -0.0, 10.937994], [7.176295, 1.479, 1.763639], [10.558348, 1.479, 6.355205], [13.931589, 1.479, 10.94882], [3.386327, -0.0, 2.818958], [6.758427, 0.0, 7.422308], [10.139656, 0.0, 12.023521], [10.577695, 1.479, 2.833006], [13.950821, 1.479, 7.412395], [2.924035, 1.479, 12.001592], [13.349266, 0.0, 14.763143], [16.722374, 0.0, 19.371962], [5.705476, -0.0, 23.988733], [6.150497, 1.479, 14.731065], [9.525878, 1.479, 19.371962], [12.903032, 1.479, 23.996893], [8.443329, -0.0, 14.742053], [11.833257, 0.0, 19.379717], [15.213355, 0.0, 24.005716], [15.658091, 1.479, 14.766009], [4.63676, 1.479, 19.379717], [8.009648, 1.479, 24.003712], [3.807943, 0.0, 14.958186], [7.177609, 0.0, 19.584057], [10.552453, -0.0, 24.206272], [10.990127, 1.479, 14.967511], [14.374105, 1.479, 19.584057], [17.748913, 1.479, 24.204483], [5.412898, -0.0, 17.20232], [8.786954, 0.0, 21.832323], [12.160374, -0.0, 26.455891], [12.606798, 1.479, 17.214089], [15.98345, 1.479, 21.832323], [19.353661, 1.479, 26.436748], [15.150382, 0.0, 17.417483], [18.524299, 0.0, 22.036663], [7.480889, -0.0, 26.676733], [7.951073, 1.479, 17.409442], [11.327803, 1.479, 22.036663], [14.713578, 1.479, 26.655682], [10.255898, -0.0, 17.420242], [13.635181, 0.0, 22.044418], [17.027626, 0.0, 26.677089], [17.457938, 1.479, 17.422073], [6.438685, 1.479, 22.044418], [9.796608, 1.479, 26.66476], [15.013419, 0.0, 13.796041], [3.995984, 0.0, 18.405298], [7.371064, -0.0, 23.026056], [7.803351, 1.479, 13.761295], [11.192481, 1.479, 18.405298], [14.571929, 1.479, 23.03169], [8.591472, -0.0, 18.387191], [11.968579, 0.0, 23.011083], [15.362391, 0.0, 27.6266], [15.790678, 1.479, 18.390476], [19.165075, 1.479, 23.011083], [8.112854, 1.479, 27.648258], [10.084093, -0.0, 15.557649], [13.476866, 0.0, 20.182298], [16.857892, 0.0, 24.81499], [17.306097, 1.479, 15.559629], [6.28037, 1.479, 20.182298], [9.654425, 1.479, 24.802864], [13.505386, 0.0, 16.623265], [16.880689, 0.0, 21.234083], [5.852906, -0.0, 25.847293], [6.309664, 1.479, 16.599215], [9.684193, 1.479, 21.234083], [13.063814, 1.479, 25.859736]]}}, "run_times": ["r²SCAN relaxation of a strained layer in the DFT code, 2 runs (20 atoms): 29 to 39 s each on 16 vCPUs (AMD EPYC, Intel Xeon).", "r²SCAN bands and permittivity of a strained layer in the DFT code, 2 runs (20 atoms): 45 to 48 s each on 16 vCPUs (AMD EPYC).", "r²SCAN, HSE06, dielectric-dependent hybrid and spin–orbit levels of a strained layer in the DFT code, 2 runs (20 atoms): 41 to 53 s each on 16 vCPUs (Intel Xeon).", "r²SCAN relaxation of the superlattice (120 atoms): 51 s on 16 vCPUs (AMD EPYC)."]}